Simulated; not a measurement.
{"formula": "KInZrBr6", "space_group": "P-31c", "property": "orbital make-up of the electronic states", "method": {"name": "r²SCAN+rVV10, with Löwdin's projections of the states", "program": "our DFT code", "known_error": "In our tests on 61 crystals, our DFT code and VASP agreed within 0.05 eV on a centre and 1 point on a share nine times in ten, but another choice of orbitals often changes a share by 10 to 60% of itself, and typically moves a centre by 0.1 eV, or by 0.3 for an early metal's d and 0.7 for a metal's p."}, "notes": ["Our DFT code projects the states on free atoms' orbitals, made orthogonal by Löwdin's method, and our own script averages over energy, so counts and shares are approximate.", "A shell's centre is the mean energy of the middle 80% of its filled states, over all its element's atoms, and its marks are the means around their 10% and 90% points. Its count includes its share of the bonds, so a formally empty shell has one too.", "Energies are from the valence-band top, and states are counted down to −17 eV. A shell may have gaps between its marks, so its centre is a mean and needn't be a level. Weight in a distant band can pull a mark far out, and the centre too.", "The shares of the highest filled and the lowest empty state are means over any states that are degenerate with them. Those within 0.3 eV can differ, since a flatter band nearby can outweigh that state.", "The rest of the states lies in shells that aren't named, such as most elements' outer s, or in no orbital, as between the atoms. Most metals' empty p shells aren't projected on, so their neighbours' counts and shares take in part of that weight.", "These states are calculated without spin–orbit coupling, which would split Br 4p and In 5p.", "The remaining notes are on the crystal's structure and ground state.", "The gap of a halide in r²SCAN+rVV10 is typically 25 to 35% too narrow, by our tests."], "structure": {"cell": {"a": 7.762, "c": 12.317}, "sites": [["K", "2b", 0, 0, 0], ["In", "2c", "1/3", "2/3", 0.25], ["Zr", "2d", "2/3", "1/3", 0.25], ["Br", "12i", 0.0548, 0.3895, 0.6271]], "relaxed_in": "r²SCAN+rVV10", "starting_structure": "a calculated one from the Alexandria database"}, "values": {"filled_shells": {"K 3p": {"electrons_per_atom": 6.0, "centre_eV": -12.97, "lower_mark_eV": -13.1, "upper_mark_eV": -12.9}, "In 5s": {"electrons_per_atom": 1.9, "centre_eV": -2.03, "lower_mark_eV": -4.3, "upper_mark_eV": 0.0}, "In 5p": {"electrons_per_atom": 0.8, "centre_eV": null, "lower_mark_eV": null, "upper_mark_eV": -1.7}, "Zr 4d": {"electrons_per_atom": 2.5, "centre_eV": null, "lower_mark_eV": null, "upper_mark_eV": -1.5}, "Br 4p": {"electrons_per_atom": 5.4, "centre_eV": -2.36, "lower_mark_eV": -3.7, "upper_mark_eV": -1.2}}, "shares_within_0.3_eV_of_the_valence_band_top_percent": {"In 5s": 46, "Br 4p": 43, "Zr 4d": 8, "the rest": 2}, "shares_within_0.3_eV_of_the_conduction_band_bottom_percent": {"Zr 4d": 78, "Br 4p": 16, "In 5p": 2, "In 5s": 1, "the rest": 4}, "shares_of_the_highest_filled_state_percent": {"Br 4p": 46, "In 5s": 45, "Zr 4d": 8, "the rest": 2}, "shares_of_the_lowest_empty_state_percent": {"Zr 4d": 81, "Br 4p": 12, "In 5p": 4, "the rest": 3}}, "ground_state": {"method": "r²SCAN+rVV10", "program": "our DFT code", "energy_above_hull_meV_per_atom": 51, "magnetic_order": "none"}, "notes_on_the_results": {"notes": ["Part of In 5p lies far down, among the s bands, which pull its lower mark down to −14.6 eV, and can pull its centre too, which comes out at −4.75 eV, so neither is given as a value.", "Part of Zr 4d lies far down, among the s bands, which pull its lower mark down to −10.2 eV, and can pull its centre too, which comes out at −3.45 eV, so neither is given as a value.", "The highest energy at which K 3p holds most of the states is −12.93 eV, and the next band begins 8.50 eV above that."]}, "run_times": {"this_property": ["Our DFT code, r²SCAN+rVV10 single point with density of states (18 atoms, 48 k-points, 405-point k-mesh for the density of states): 69 s on 16 vCPUs (Intel Xeon)."]}}